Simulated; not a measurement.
{"formula": "K2Hg2NiBr8", "space_group": "C2/m", "property": "refractive index and optical absorption", "method": {"name": "r²SCAN+U+rVV10 by independent particles, moved to HSE06's gap, without excitons, local fields, phonons or spin–orbit coupling", "program": "dft", "known_error": "We have no test on magnets, and in our tests on 54 other crystals with direct gaps over 1.2 eV, it missed the refractive index measured below the gap by 3% on average."}, "notes": ["Those differ slightly, which adds to the error of any difference between the runs, and can by itself fail a check.", "In a magnet one shift for all transitions is crude, and those within an ion's own shell, which colour many such crystals, are missing. If p, d or f levels of Hg form a band edge, spin–orbit coupling mixes them, which can brighten a weak or forbidden transition, though not one that parity forbids, and can shrink the spread between polarisations.", "The onsets share the error of HSE06's gap. In our tests on 44 magnetic insulators of 3d metals, HSE06 missed the measured gap, mostly an edge of absorption, by 0.7 eV on average, and was usually too wide.", "The remaining notes are on the crystal's structure and ground state.", "In our tests on five chlorides and bromides, the gap in r²SCAN with a U was up to 1.5 eV too narrow.", "r²SCAN+U+rVV10 can choose the wrong magnetic order, or give one to a crystal that really has none."], "caution": "Some of these results are doubtful; see the notes after them.", "values": {"refractive_index_at_long_wavelengths": 1.98, "electronic_permittivity": 3.94, "refractive_index_at_589_nm": 2.06, "refractive_index_at_589_nm_by_polarisation": {"along b": 1.95, "at 12° from c": 1.97, "at 28° from a": 2.26}, "birefringence_at_long_wavelengths": 0.261, "birefringence_at_589_nm": 0.303, "abbe_number": null, "onset_of_direct_absorption_at_1_per_μm_eV": 3.16, "onset_above_band_gap_eV": 0.41, "onset_of_direct_absorption_at_10_per_μm_eV": 3.78, "direct_absorption_at_589_nm_per_μm": 0, "efficiency_of_an_ideal_solar_cell_0.5_μm_thick_by_direct_absorption_percent": 3.8}, "structure": {"cell": {"a": 11.777, "b": 7.189, "c": 9.438, "beta": 105.88}, "sites": [["K", "4i", 0.4051, 0, 0.1721], ["Hg", "4i", 0.1395, 0, 0.3871], ["Ni", "2a", 0, 0, 0], ["Br", "4i", 0.0792, 0, 0.7199], ["Br", "4i", 0.3543, 0, 0.5067], ["Br", "8j", 0.1429, 0.2424, 0.1253]], "relaxed_in": "r²SCAN+U+rVV10 (U = 2.4 eV on Ni)", "starting_structure": "a calculated one, made by putting other elements into a structure from the Materials Project or the Crystallography Open Database and relaxing it with the learned potential PET-OMat"}, "ground_state": {"method": "r²SCAN+U+rVV10", "program": "dft", "energy_above_hull_meV_per_atom": 41, "magnetic_order": "antiferromagnetic"}, "notes_on_the_results": {"notes": ["Every transition is moved up by 0.76 eV, which makes the least direct gap 2.75 eV, as in HSE06. That is also its band gap.", "The transition across r²SCAN+U+rVV10's least direct gap is forbidden or nearly so: its Kane energy 2|p|²/m is under 0.01 eV. The first transition at that point whose mean Kane energy is 1 eV or more lies 1.06 eV higher.", "Direct absorption that is under 1 per μm, but can still matter in a thick piece, begins at the least direct gap of 2.75 eV.", "Some polarisation reaches 1 per μm at 2.85 eV, but from 2.97 to 3.12 eV none does, and only at 3.39 eV do they all. The first polarisation lies at 53° from a and the last at 7° from c, 71° apart. In between, the strongest absorption falls back to 0.12 per μm, at 3.01 eV.", "Up to 10 eV, the mean ε₂, smoothed by 0.1 eV, has peaks of 2.2 at 4.8 eV, 3.2 at 6.2 eV, 5.3 at 7.5 eV and 4.0 at 9.4 eV.", "The mean index rises by 0.0721 from 656 to 486 nm, for an Abbe number of 14.7, which doesn't count, since the crystal absorbs at or near those wavelengths.", "The mean indices, the absorption, its onsets and the efficiency are from n and k averaged over the three principal polarisations, whose permittivities are the eigenvalues of the complex tensor. The electronic permittivity is the mean of those eigenvalues in the static limit, and so needn't be the mean index squared.", "Sunlight (AM1.5G) offers 3.6 mA/cm² above the band gap of 2.75 eV, of which a film 500 nm thick on a mirror, with no reflection at its front, absorbs 1.7. With only the radiative loss of a perfect absorber with that gap, a film's efficiency would be 3.8%.", "A weaker band lies below the main absorption, and the onset at 1 per μm may be either's.", "The spectrum is of one magnetic domain, whose order has less symmetry than the given structure, and so adds to the differences between the polarisations' onsets, and turns the directions in which absorption begins. Domains, or warmth, would average that part out."]}, "run_times": {"this_property": ["HSE06 single point with band energies (26 atoms, 12 k-points, bands at 8 k-points, spin-polarised): 2.1 min on 32 vCPUs (Intel Xeon).", "PBEsol+U single point (26 atoms, 4 k-points, spin-polarised): 19 s on 4 vCPUs (Intel Xeon).", "PBEsol+U single point (26 atoms, 4 k-points, spin-polarised): 6 s on 16 vCPUs (Intel Xeon).", "HSE06 single point with band energies, 2 runs (26 atoms, 12 k-points, bands at 8 k-points, spin-polarised): 22 to 34 min each on 32 vCPUs (Intel Xeon).", "PBEsol+U search for the lowest filling of the orbitals (26 atoms, 4 k-points, spin-polarised, light settings): 17 s on 4 vCPUs (Intel Xeon).", "r²SCAN+U+rVV10 single point with independent-particle optics, 2 runs (26 atoms, 64 k-points, spin-polarised): 6.3 min (1 k-point for the optics, 59 empty bands) and 78 min (145 empty bands, k·p interpolation between the k-points) on 16 vCPUs (Intel Xeon).", "Together these used 53 vCPU-hours."]}}